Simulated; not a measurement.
{"formula": "RbLiUCl6", "space_group": "P-31c", "property": "effective masses", "method": {"name": "r²SCAN+U without spin–orbit coupling or phonons, as the bare bands' conductivity masses, averaged over each edge's carriers at 300 K", "program": "The DFT code and BoltzTraP2 26.3.1"}, "notes": ["A carrier's mass is the harmonic mean over directions.", "The distance to the next band is the least at one k-point, among the states within 0.1 eV of the edge.", "A density-of-states mass is that of one band with both spins which would hold as many carriers.", "Spin–orbit coupling splits a degenerate valence top, and can make the holes' density-of-states mass lighter.", "The moments are held in their order, which a real crystal may have lost at 300 K. Another order, even of nearly the same energy, can halve or double a heavy mass.", "Values are capped at 50 mₑ. A heavier mass is only rough, and the interpolation's noise can make it far too light.", "These masses can depend strongly on the U, and with the same U two codes differed by a quarter in one of our tests. Real carriers in such a crystal may hop as small polarons, which are left out.", "In reality an actinide's 5f bands are much changed by spin–orbit coupling and by correlation, which are left out, so the figures for any edge that is made of them are only a rough guide.", "Coordinates of k are in the reciprocal axes of the conventional cell.", "The remaining notes are on the crystal's structure and ground state.", "The ground state's moments on uranium are the spins alone, without the orbital moments that spin–orbit coupling brings. The real moments on uranium, and their order, may be quite different, or they may vanish.", "In our tests on UO₂, CeO₂ and CeF₃, the gap in r²SCAN+U was about 1 to 3 eV too narrow (against the measured gaps in Chen and Kaltsoyannis, J. Phys. Chem. C 126, 11426, 2022; Lukens et al., Chemical Science, 2023; and Itoh et al., Journal of Luminescence, 2009).", "With spin–orbit coupling a gap in r²SCAN+U is usually too narrow, so it needn't be nearer the real one than the gap without.", "r²SCAN+U can choose the wrong magnetic order, or give one to a crystal that really has none."], "caution": "Some of these results are doubtful; see the notes after them.", "structure": {"cell": {"a": 6.761, "c": 14.709}, "sites": [["Rb", "2b", 0, 0, 0], ["Li", "2c", "1/3", "2/3", 0.25], ["U", "2d", "2/3", "1/3", 0.25], ["Cl", "12i", -0.0036, 0.3671, 0.6471]], "relaxed_in": "r²SCAN+U (U = 1 eV on uranium)", "starting_structure": "a calculated one from the Alexandria database"}, "values": {"electron_mass_mₑ": 43, "electron_masses_by_direction_mₑ": {"in the ab plane": 29, "along c": "over 50"}, "electron_density_of_states_mass_mₑ": 17, "effective_density_of_conduction_states_at_300_K_per_cm3": 1.8e+21, "conduction_bottom_at": "M", "distance_to_the_next_conduction_band_of_its_spin_eV": 0.0, "distance_to_the_conduction_bottom_of_the_other_spin_eV": 0.92, "hole_mass_mₑ": 45, "hole_masses_by_direction_mₑ": {"in the ab plane": 31, "along c": "over 50"}, "hole_density_of_states_mass_mₑ": 16, "effective_density_of_valence_states_at_300_K_per_cm3": 1.6e+21, "valence_top_at": "near k = (0.67, −0.33, 0.17)", "distance_to_the_next_valence_band_of_its_spin_eV": 0.0, "distance_to_the_valence_top_of_the_other_spin_eV": 1.53}, "ground_state": {"method": "r²SCAN+U", "program": "dft", "energy_above_hull_meV_per_atom": 4, "magnetic_order": "ferromagnetic", "kind_of_order_is_decided_in_this_method": false}, "notes_on_the_results": {"notes": ["Electrons, whose edge lies at M: 29.2 mₑ in the ab plane and 750 along c, with a harmonic mean of 42.9. Their density-of-states mass, that of one band with both spins which would hold as many carriers as all their valleys do, is 17.3 mₑ. At the edge's own wavevector, the next band of its spin lies 0.02 eV higher. Among the states within 0.1 eV of the edge, that vertical distance falls to zero. The other spin's edge lies about 0.92 eV higher.", "The valence band comes within 0.02 eV of its top at M too.", "Holes, whose edge lies at a point near k = (0.67, −0.33, 0.17): 30.7 mₑ in the ab plane and 750 along c, with a harmonic mean of 45.1. Their band comes within 0.02 eV of that edge at M, where the gap counts as direct. Their density-of-states mass, that of one band with both spins which would hold as many carriers as all their valleys do, is 16.2 mₑ. Two bands of one spin meet at the edge, to within 5 meV. The other spin's edge lies about 1.53 eV lower.", "The gap of these bands, 1.91 eV, is well under HSE06's, 3.31, so their edges may be other states than the real ones, or have other shapes.", "The remaining notes are on the crystal's structure and ground state.", "The magnetic order is undecided, since the lowest states are too close to rank with confidence."], "on_the_method": {"known_error": "We have no test on magnets or on bands as narrow as its electrons' and holes', whose masses depend strongly on the functional and the U, and whose real carriers often hop as small polarons."}}, "run_times": {"this_property": ["r²SCAN+U single point with band energies, 5 runs (18 atoms, 75 k-points, spin-polarised): from 16 s (bands at 17 k-points) to 4.1 min (bands at 320 k-points) on 16 vCPUs, summing to 9.4 min.", "BoltzTraP2, band interpolation and Boltzmann transport (18 atoms, 8 bands, 17 irreducible k-points): 3 s on 4 vCPUs (Intel Xeon).", "Together these used 2.5 vCPU-hours."]}}